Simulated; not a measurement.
{"formula": "CeEuAgTe2Se", "space_group": "Cmcm", "property": "band gap", "method": {"name": "HSE06, without phonons or spin–orbit coupling", "program": "our DFT code", "known_error": "In our tests on three rock-salt chalcogenides of divalent europium, HSE06's gap was 1 to 1.5 eV narrower than the measured one, and we have no test on its other compounds."}, "notes": ["The least direct gap is taken within one spin.", "With divalent europium this gap depends on the code: VASP's is usually about 0.3 eV narrower than our DFT code's.", "Spin–orbit coupling, which is left out, may narrow this gap.", "In our tests on 257 tellurides, it took 0.2 eV off the gap in the median, and up to 0.6.", "HSE06 with spin–orbit coupling isn't set up here for magnets.", "Coordinates of k are in the reciprocal axes of the conventional cell.", "The remaining notes are on the crystal's structure and ground state.", "r²SCAN leaves the 4f electron of trivalent Ce at the Fermi level, which can make an insulator a metal. A partly filled 4f shell has several states in r²SCAN, and a calculation can end in one that is up to 0.1 eV per atom above the lowest. r²SCAN can make the volume of a compound of divalent Eu 5% too small.", "r²SCAN puts europium's filled 4f states too high, so the real gap may be much wider than r²SCAN's.", "The ground state's two gaps alone don't show whether spin–orbit coupling has inverted the bands.", "r²SCAN+rVV10 can choose the wrong magnetic order, or give one to a crystal that really has none."], "caution": "The crystal's structure or ground state is in some doubt; see the notes after the results.", "structure": {"cell": {"a": 4.408, "b": 14.422, "c": 11.001}, "sites": [["Ag", "4c", 0, 0.4787, 0.25], ["Ce", "4a", 0, 0, 0], ["Eu", "4c", 0, 0.7366, 0.25], ["Te", "8f", 0, 0.348, 0.0646], ["Se", "4c", 0, 0.0862, 0.25]], "relaxed_in": "r²SCAN+rVV10", "starting_structure": "a calculated one from the Open Quantum Materials Database"}, "values": {"band_gap_eV": 1.33, "gap_type": "indirect", "valence_top_at": "Γ", "conduction_bottom_at": "zone-boundary point k = (0, 1, 0)", "least_direct_gap_eV": 1.57, "least_direct_gap_at": "zone-boundary point k = (0, 1, 0)", "band_gap_with_spin_orbit_eV": null}, "ground_state": {"method": "r²SCAN+rVV10", "program": "our DFT code", "energy_above_hull_meV_per_atom": 30, "band_gap_eV": 0.34, "band_gap_with_spin_orbit_eV": 0.1, "magnetic_order": "ferromagnetic", "kind_of_order_is_decided_in_this_method": false}, "notes_on_the_results": {"notes": ["Both edges belong to the majority spin.", "The remaining notes are on the crystal's structure and ground state.", "The magnetic order is undecided, since the states that were compared may fill their orbitals differently."]}, "run_times": {"this_property": ["Our DFT code, HSE06 single point with band energies (12 atoms, 24 k-points, bands at 5 k-points, spin-polarised): 12 min on 16 vCPUs (Intel Xeon)."]}}